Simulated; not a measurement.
{"formula": "Hg2Sb2O7", "space_group": "Fd-3m", "property": "Bader charges", "method": {"name": "r²SCAN, with Bader's analysis of the density", "program": "our DFT code", "known_error": "In our tests on over 100 crystals, our DFT code's and VASP's mean charges of an element differed by 0.01 e in the median, and by about 0.3 e at most, in perchlorates, where our DFT code's match a calculation with all the electrons."}, "notes": ["Sites are numbered by element in the order of the structure's list, and are given only where an element's atoms differ by 0.05 e or more.", "A Bader charge is not an oxidation state: in a salt it's usually smaller, and in an alloy it also counts how the atoms share the space.", "Our own script averages the atoms' charges, and gives any maximum of the density on a bond between two like atoms of a non-metal or metalloid to those atoms.", "The values leave out spin–orbit coupling.", "The remaining notes are on the crystal's structure and ground state.", "With spin–orbit coupling a gap in r²SCAN is usually too narrow, so it needn't be nearer the real one than the gap without."], "values": {"mean_charges_e": {"Hg": 1.14, "Sb": 3.15, "O": -1.22}, "charges_of_unlike_sites_e": {"O1": -0.96, "O2": -1.27}, "mean_basin_volumes_Å3": {"Hg": 17.8, "Sb": 8.7, "O": 12.5}}, "structure": {"origin_choice": 2, "cell": {"a": 10.397}, "sites": [["Hg", "16c", 0, 0, 0], ["Sb", "16d", 0.5, 0.5, 0.5], ["O", "8a", 0.125, 0.125, 0.125], ["O", "48f", 0.4301, 0.125, 0.125]], "relaxed_in": "r²SCAN", "starting_structure": "a calculated one from the Materials Project"}, "ground_state": {"method": "r²SCAN", "program": "our DFT code", "energy_above_hull_meV_per_atom": 0, "magnetic_order": "none"}, "notes_on_the_results": {"notes": ["The remaining notes are on the crystal's structure and ground state.", "At its size, the gap in r²SCAN is typically 20 to 40% too narrow, by our tests, and can be under half the real one."]}, "run_times": {"this_property": ["Our DFT code, r²SCAN single point with Bader charges (22 atoms, 5×5×5 k-mesh): 22 s on 4 vCPUs (AMD EPYC)."]}}